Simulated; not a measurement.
{"formula": "Sr2RhPt3In4", "space_group": "P-4m2", "property": "Bader charges", "method": {"name": "r²SCAN, with Bader's analysis of the density", "program": "our DFT code", "known_error": "In our tests on over 100 crystals, our DFT code's and VASP's mean charges of an element differed by 0.01 e in the median, and by about 0.3 e at most, in perchlorates, where our DFT code's match a calculation with all the electrons."}, "notes": ["Sites are numbered by element in the order of the structure's list, and are given only where an element's atoms differ by 0.05 e or more.", "A Bader charge is not an oxidation state: in a salt it's usually smaller, and in an alloy it also counts how the atoms share the space.", "Our own script averages the atoms' charges, and gives any maximum of the density on a bond between two like atoms of a non-metal or metalloid to those atoms.", "Electrons between the atoms, as in an electride, count as an atom's unless the density has a maximum there.", "The values leave out spin–orbit coupling."], "structure": {"cell": {"a": 4.544, "c": 11.121}, "sites": [["Sr", "2g", 0, 0.5, 0.2404], ["Rh", "1a", 0, 0, 0], ["Pt", "1b", 0.5, 0.5, 0], ["Pt", "2g", 0, 0.5, 0.6358], ["In", "1c", 0.5, 0.5, 0.5], ["In", "1d", 0, 0, 0.5], ["In", "2g", 0, 0.5, 0.8752]], "relaxed_in": "r²SCAN", "starting_structure": "a calculated one from the Alexandria database"}, "values": {"mean_charges_e": {"Sr": 1.45, "Rh": -0.7, "Pt": -1.34, "In": 0.46}, "charges_of_unlike_sites_e": {"Pt1": -1.11, "Pt2": -1.46, "In1": 0.51, "In2": 0.51, "In3": 0.41}, "mean_basin_volumes_Å3": {"Sr": 19.4, "Rh": 23.2, "Pt": 28.8, "In": 20.3}}, "ground_state": {"method": "r²SCAN", "program": "our DFT code", "energy_above_hull_meV_per_atom": 29, "magnetic_order": "none"}, "run_times": {"this_property": ["Our DFT code, r²SCAN single point with Bader charges (10 atoms, 384 k-points): 49 s on 4 vCPUs (AMD EPYC)."]}}